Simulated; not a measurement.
{"formula": "ZrPdGa2", "space_group": "Pnma", "property": "electric field gradients and quadrupole couplings", "method": {"name": "r²SCAN", "program": "our DFT code", "known_error": "In our tests on 74 crystals, 83 quadrupole couplings of various elements lay typically 10% from the measured ones, and within 25% four times in five, though small ones can be far off."}, "notes": ["The gradients are for atoms at rest. Vzz is the tensor's principal value of largest size. A coupling is the size of eQVzz/h, for the isotope's tabulated quadrupole moment Q (Stone, IAEA, INDC(NDS)-0833, 2021). A site's number counts its element's sites in the structure's order.", "The gradient at Pd is what is left of large parts that cancel. In our repeats of gradients over 0.3 × 10²¹ V/m² that passed our other checks, our DFT code's and VASP's sizes differed by over a quarter at 3 of 36 sites of Pd and 12 of 55 of Pt."], "caution": "Some of these results are doubtful; see the notes after them.", "structure": {"cell": {"a": 6.601, "b": 4.087, "c": 9.884}, "sites": [["Zr", "4c", 0.244, 0.25, 0.1793], ["Pd", "4c", 0.4335, 0.25, 0.9045], ["Ga", "4c", 0.0556, 0.25, 0.8387], ["Ga", "4c", 0.2811, 0.25, 0.4684]], "relaxed_in": "r²SCAN", "starting_structure": "a calculated one from the Alexandria database"}, "values": {"sites": {"Zr": {"Vzz_1e21_V_per_m2": -1.82, "asymmetry": 0.56, "isotope": "91Zr", "quadrupole_coupling_size_MHz": 7.75, "highest_NQR_line_MHz": 2.21}, "Pd": {"Vzz_1e21_V_per_m2": -2.36, "asymmetry": 0.69, "isotope": "105Pd", "quadrupole_coupling_size_MHz": 37.6, "highest_NQR_line_MHz": 10.5}, "Ga1": {"Vzz_1e21_V_per_m2": 2.36, "asymmetry": 0.06, "Vzz_axis": "along c", "isotope": "69Ga", "quadrupole_coupling_size_MHz": 9.74, "highest_NQR_line_MHz": 4.87}, "Ga2": {"Vzz_1e21_V_per_m2": 3.21, "asymmetry": 0.38, "Vzz_axis": "at 58° to its shortest bond (to Pd)", "isotope": "69Ga", "quadrupole_coupling_size_MHz": 13.3, "highest_NQR_line_MHz": 6.8}}}, "ground_state": {"method": "r²SCAN", "program": "our DFT code", "energy_above_hull_meV_per_atom": 0, "magnetic_order": "none"}, "notes_on_the_results": {"notes": ["By Löwdin's projections, Ga1's p orbital along the axis of Vzz holds 0.79 electrons, and the two across it 0.81 each on average; Ga2's p orbital along the axis of Vzz holds 0.78 electrons, and the two across it 0.80 each on average. These counts move charge from anions to cations, so they compare only between sites with like neighbours, and to about 0.03 electron. In our tests an imbalance of under 0.2 electron followed the gradient poorly.", "At Zr and Pd, a coarser mesh of k-points may change the gradient by up to a quarter, or by 0.04 × 10²¹ V/m² where it is small."]}, "run_times": {"this_property": ["Our DFT code, r²SCAN single point with electric field gradients, 2 runs (16 atoms): 25 s (336 k-points) and 41 s (720 k-points) on 16 vCPUs (Intel Xeon).", "Our DFT code, r²SCAN single point (16 atoms, 336 k-points): 30 s on 16 vCPUs (Intel Xeon).", "Together these used 26 vCPU-minutes."]}}